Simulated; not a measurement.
{"formula": "CaFeF5", "space_group": "C2/c", "property": "magnetic ground state among collinear orders", "method": {"name": "r²SCAN+U (U = 2.5 eV on Fe)", "program": "dft", "known_error": "On oxides and halides with a U in our tests, it told rightly whether a magnet has a net moment or is an antiferromagnet in 158 of 184, missed measured ordered moments by 0.3 μB on average, and gave an order to 10 of 11 that really have none. Its competing phases and elements may have used any of our builds. Put on one zero, their energies agreed within 0.13 meV per atom in nine of ten, but about one magnetic run in fifty ended in another state."}, "notes": ["The moments are spins alone, and a site's is that within a sphere whose radius is about 0.4 of its atom's shortest bond.", "A label such as F2 counts that element's sites, in the structure's order.", "In our tests on five chlorides and bromides, the gap in r²SCAN with a U was up to 1.5 eV too narrow. We have tested no fluoride, whose gap may be several eV too narrow."], "caution": "Some of these results are doubtful; see the notes after them.", "values": {"magnetic_order": "antiferromagnetic", "kind_of_order_is_decided_in_this_method": true, "net_moment_μB_per_formula_unit": 0.0, "site_moments_μB": {"Fe": [4.05, -4.05], "F2": [0.08, -0.08], "F3": [0.11, -0.11]}, "list_of_orders": [{"order": "the ground state's order (spins opposed in all of the Fe–Fe pairs at 3.83 Å, half at 5.56 Å and all at 6.49 Å)", "energy_meV_per_magnetic_atom": -36}, {"order": "spins opposed in all of the Fe–Fe pairs at 3.83 Å, half at 5.56 Å and none at 6.49 Å", "energy_meV_per_magnetic_atom": -36}, {"order": "spins opposed in half of the Fe–Fe pairs at 3.83 Å, half at 5.56 Å and all at 6.49 Å", "energy_meV_per_magnetic_atom": -18.9}, {"order": "spins opposed in half of the Fe–Fe pairs at 3.83 Å, 3/4 at 5.56 Å and none at 6.49 Å", "energy_meV_per_magnetic_atom": -18.3}, {"order": "parallel spins", "energy_meV_per_magnetic_atom": 0}]}, "structure": {"cell": {"a": 9.029, "b": 6.488, "c": 7.648, "beta": 115.16}, "sites": [["Ca", "4e", 0, 0.4553, 0.25], ["Fe", "4a", 0, 0, 0], ["F", "4e", 0, 0.0782, 0.25], ["F", "8f", 0.0126, 0.2965, 0.9706], ["F", "8f", 0.2303, 0.022, 0.6191]], "relaxed_in": "r²SCAN+U (U = 2.5 eV on Fe)", "starting_structure": "a calculated one from the Materials Project"}, "ground_state": {"method": "r²SCAN+U", "program": "dft", "energy_above_hull_meV_per_atom": 17}, "notes_on_the_results": {"notes": ["By their coarse meshes of k-points, the list's energies can be several meV off.", "Spins are opposed in all of the Fe–Fe pairs at 3.82 Å. The spins form alternating (1 1 −2) layers, 3.3 Å apart. The pairs that F bridges at over 140° are Fe–F–Fe at 3.82 Å (150°), all opposed.", "This is the lowest state found from ten collinear starts. The list's distances and energies, per Fe, are from rougher runs with fewer k-points, on the structure relaxed from parallel spins. With the two compared states relaxed and with the full k-points, this state lies 37 meV per Fe below parallel spins. The list leaves out further states, from −18.3 up."]}}